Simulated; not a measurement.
{"formula": "WTe3O12", "space_group": "P2", "property": "infrared spectrum", "method": {"name": "r²SCAN, from the harmonic vibrations at Γ and the Born charges", "program": "dft", "known_error": "In our tests of r²SCAN on 200 measured infrared and Raman lines of 41 crystals, half of the frequencies were within 1.6% and nine in ten within 7%, soft ones worst, but no intensity was compared with a measurement."}, "notes": ["By symmetry, the optical modes are 21A + 24B, seen in both Raman and infrared spectra.", "Only a few kinds of bond are examined in naming a mode's motion, so it may also stretch others.", "The lines are at their harmonic, transverse frequencies. Stability away from Γ wasn't calculated. Intensities are areas, averaged over directions and for a mole of the formula as it's written. A relative one has the largest as 100. Brackets give the direction of the field that is absorbed. Only the main shares of the kinetic energy are given.", "The values leave out spin–orbit coupling.", "The remaining notes are on the crystal's structure and ground state.", "The gap in r²SCAN is typically 20 to 30% too narrow, by our tests."], "values": {"infrared_active_lines": 45, "strongest_line_cm-1": 413, "its_intensity_km_per_mol": 2337, "total_intensity_km_per_mol": 14846, "highest_polar_longitudinal_frequency_cm-1": 935, "lines": [{"frequency_cm-1": 39, "symmetry": "B (⊥ b)", "relative_intensity": 0, "raman_active": true, "kinetic_energy": "O 47%, Te 35%, W 18%"}, {"frequency_cm-1": 67, "symmetry": "B (⊥ b)", "relative_intensity": 0, "raman_active": true, "kinetic_energy": "Te 52%, O 28%, W 20%"}, {"frequency_cm-1": 128, "symmetry": "B (⊥ b)", "relative_intensity": 0, "raman_active": true, "kinetic_energy": "O 59%, Te 28%"}, {"frequency_cm-1": 159, "symmetry": "B (⊥ b)", "relative_intensity": 5, "raman_active": true, "kinetic_energy": "Te 47%, O 39%"}, {"frequency_cm-1": 186, "symmetry": "A (∥ b)", "relative_intensity": 0, "raman_active": true, "kinetic_energy": "W 47%, Te 33%, O 21%"}, {"frequency_cm-1": 187, "symmetry": "B (⊥ b)", "relative_intensity": 4, "raman_active": true, "kinetic_energy": "O 76%, Te 19%"}, {"frequency_cm-1": 193, "symmetry": "B (⊥ b)", "relative_intensity": 0, "raman_active": true, "kinetic_energy": "Te 50%, O 39%"}, {"frequency_cm-1": 207, "symmetry": "A (∥ b)", "relative_intensity": 0, "raman_active": true, "kinetic_energy": "Te 68%, O 32%"}, {"frequency_cm-1": 223, "symmetry": "B (⊥ b)", "relative_intensity": 0, "raman_active": true, "kinetic_energy": "O 79%"}, {"frequency_cm-1": 252, "symmetry": "B (⊥ b)", "relative_intensity": 0, "raman_active": true, "kinetic_energy": "O 97%"}, {"frequency_cm-1": 255, "symmetry": "A (∥ b)", "relative_intensity": 0, "raman_active": true, "kinetic_energy": "O 65%, Te 26%"}, {"frequency_cm-1": 268, "symmetry": "A (∥ b)", "relative_intensity": 0, "raman_active": true, "kinetic_energy": "Te 50%, O 48%"}, {"frequency_cm-1": 271, "symmetry": "B (⊥ b)", "relative_intensity": 2, "raman_active": true, "kinetic_energy": "O 89%"}, {"frequency_cm-1": 274, "symmetry": "B (⊥ b)", "relative_intensity": 18, "raman_active": true, "kinetic_energy": "O 72%, W 16%"}, {"frequency_cm-1": 290, "symmetry": "B (⊥ b)", "relative_intensity": 7, "raman_active": true, "kinetic_energy": "O 47%, Te 43%"}, {"frequency_cm-1": 294, "symmetry": "A (∥ b)", "relative_intensity": 3, "raman_active": true, "kinetic_energy": "O 96%"}, {"frequency_cm-1": 296, "symmetry": "A (∥ b)", "relative_intensity": 66, "raman_active": true, "kinetic_energy": "O 87%"}, {"frequency_cm-1": 320, "symmetry": "B (⊥ b)", "relative_intensity": 0, "raman_active": true, "kinetic_energy": "Te 75%, O 15%"}, {"frequency_cm-1": 338, "symmetry": "A (∥ b)", "relative_intensity": 1, "raman_active": true, "kinetic_energy": "O 98%"}, {"frequency_cm-1": 352, "symmetry": "A (∥ b)", "relative_intensity": 10, "raman_active": true, "kinetic_energy": "O 97%"}, {"frequency_cm-1": 392, "symmetry": "A (∥ b)", "relative_intensity": 0, "raman_active": true, "kinetic_energy": "O 83%"}, {"frequency_cm-1": 403, "symmetry": "A (∥ b)", "relative_intensity": 2, "raman_active": true, "kinetic_energy": "O 91%"}, {"frequency_cm-1": 413, "symmetry": "B (⊥ b)", "relative_intensity": 100, "raman_active": true, "kinetic_energy": "O 70%, Te 23%"}, {"frequency_cm-1": 438, "symmetry": "A (∥ b)", "relative_intensity": 0, "raman_active": true, "kinetic_energy": "O 90%"}, {"frequency_cm-1": 446, "symmetry": "B (⊥ b)", "relative_intensity": 7, "raman_active": true, "kinetic_energy": "O 64%, Te 34%"}, {"frequency_cm-1": 519, "symmetry": "A (∥ b)", "relative_intensity": 51, "raman_active": true, "kinetic_energy": "O 96%", "motion": "stretches W–O"}, {"frequency_cm-1": 520, "symmetry": "B (⊥ b)", "relative_intensity": 14, "raman_active": true, "kinetic_energy": "O 94%", "motion": "stretches Te–O and W–O"}, {"frequency_cm-1": 540, "symmetry": "A (∥ b)", "relative_intensity": 5, "raman_active": true, "kinetic_energy": "O 99%", "motion": "stretches Te–O"}, {"frequency_cm-1": 548, "symmetry": "B (⊥ b)", "relative_intensity": 29, "raman_active": true, "kinetic_energy": "O 94%", "motion": "stretches W–O and Te–O"}, {"frequency_cm-1": 567, "symmetry": "B (⊥ b)", "relative_intensity": 24, "raman_active": true, "kinetic_energy": "O 96%", "motion": "stretches Te–O"}, {"frequency_cm-1": 573, "symmetry": "B (⊥ b)", "relative_intensity": 67, "raman_active": true, "kinetic_energy": "O 95%", "motion": "stretches Te–O"}, {"frequency_cm-1": 584, "symmetry": "A (∥ b)", "relative_intensity": 16, "raman_active": true, "kinetic_energy": "O 92%", "motion": "stretches Te–O"}, {"frequency_cm-1": 592, "symmetry": "A (∥ b)", "relative_intensity": 6, "raman_active": true, "kinetic_energy": "O 96%", "motion": "stretches Te–O"}, {"frequency_cm-1": 600, "symmetry": "B (⊥ b)", "relative_intensity": 7, "raman_active": true, "kinetic_energy": "O 86%", "motion": "stretches Te–O"}, {"frequency_cm-1": 614, "symmetry": "B (⊥ b)", "relative_intensity": 27, "raman_active": true, "kinetic_energy": "O 81%, Te 19%", "motion": "stretches Te–O"}, {"frequency_cm-1": 628, "symmetry": "A (∥ b)", "relative_intensity": 42, "raman_active": true, "kinetic_energy": "O 99%", "motion": "stretches Te–O"}, {"frequency_cm-1": 674, "symmetry": "A (∥ b)", "relative_intensity": 0, "raman_active": true, "kinetic_energy": "O 99%", "motion": "stretches Te–O"}, {"frequency_cm-1": 695, "symmetry": "B (⊥ b)", "relative_intensity": 5, "raman_active": true, "kinetic_energy": "O 95%", "motion": "stretches Te–O"}, {"frequency_cm-1": 700, "symmetry": "A (∥ b)", "relative_intensity": 0, "raman_active": true, "kinetic_energy": "O 98%", "motion": "stretches Te–O"}, {"frequency_cm-1": 700, "symmetry": "B (⊥ b)", "relative_intensity": 27, "raman_active": true, "kinetic_energy": "O 96%", "motion": "stretches Te–O"}, {"frequency_cm-1": 710, "symmetry": "B (⊥ b)", "relative_intensity": 39, "raman_active": true, "kinetic_energy": "O 97%", "motion": "stretches Te–O and W–O"}, {"frequency_cm-1": 722, "symmetry": "B (⊥ b)", "relative_intensity": 4, "raman_active": true, "kinetic_energy": "O 93%", "motion": "stretches Te–O"}, {"frequency_cm-1": 728, "symmetry": "A (∥ b)", "relative_intensity": 15, "raman_active": true, "kinetic_energy": "O 94%", "motion": "stretches Te–O and W–O"}, {"frequency_cm-1": 806, "symmetry": "A (∥ b)", "relative_intensity": 16, "raman_active": true, "kinetic_energy": "O 97%", "motion": "stretches Te–O"}, {"frequency_cm-1": 912, "symmetry": "A (∥ b)", "relative_intensity": 14, "raman_active": true, "kinetic_energy": "O 97%", "motion": "stretches Te–O and W–O"}]}, "structure": {"cell": {"a": 4.89, "b": 8.403, "c": 5.17, "beta": 92.93}, "sites": [["W", "1a", 0, 0, 0], ["Te", "1b", 0, 0.1882, 0.5], ["Te", "1c", 0.5, 0.6809, 0], ["Te", "1d", 0.5, 0.4995, 0.5], ["O", "2e", 0.2027, 0.1638, 0.1957], ["O", "2e", 0.2094, 0.0283, 0.696], ["O", "2e", 0.2535, 0.3472, 0.6345], ["O", "2e", 0.2573, 0.8445, 0.1041], ["O", "2e", 0.285, 0.5204, 0.177], ["O", "2e", 0.2918, 0.6657, 0.675]], "relaxed_in": "r²SCAN", "starting_structure": "a calculated one from the Alexandria database"}, "ground_state": {"method": "r²SCAN", "program": "dft", "energy_above_hull_meV_per_atom": 73, "magnetic_order": "none"}, "notes_on_the_results": {"notes": ["The Born charges, as means over directions and each element's atoms, are 6.34 for W, 5.63 for Te and −1.94 for O. A line's dipole needn't follow from the mean Born charges, since their principal values run from 3.86 to 6.75 for Te and from −5.19 to −0.93 for O.", "The remaining notes are on the crystal's structure and ground state.", "Another structure of this formula, one from the Materials Project in space group P-1, lies 62 meV per atom below the crystal."]}, "run_times": {"this_property": ["r²SCAN DFPT Γ-point phonons, permittivity and Born charges with their ground state (16 atoms, 72 k-points, further k-points of its own for the field's response): 92 s on 16 vCPUs (Intel Xeon)."]}}